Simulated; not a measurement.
{"formula": "ScNi4Rh", "space_group": "F-43m", "property": "magnetocrystalline anisotropy and orbital moments", "method": {"name": "r²SCAN with spin–orbit coupling, by second variation with a local stand-in for r²SCAN's exchange–correlation kernel in the spins' response", "program": "dft", "known_error": "We haven't tested its orbital moments against measurements."}, "notes": ["Orbital moments are means over a site's atoms, within atomic spheres, in second variation, and positive where parallel to the atom's spin.", "The finest k-mesh has 512 points, with 53 empty bands and a smearing of 0.1 eV.", "The remaining notes are on the crystal's structure and ground state.", "r²SCAN can give a metal moments that are too large, or that the real one lacks, and can choose the wrong order."], "caution": "The crystal's structure or ground state is in some doubt; see the notes after the results.", "structure": {"cell": {"a": 6.692}, "sites": [["Sc", "4a", 0, 0, 0], ["Ni", "16e", 0.624, 0.624, 0.624], ["Rh", "4c", 0.25, 0.25, 0.25]], "relaxed_in": "r²SCAN", "starting_structure": "a calculated one from the Alexandria database"}, "values": {"anisotropy_constant_MJ_per_m3": null, "spin_magnetisation_T": 0.4, "orbital_moments_μB": {"spins along a": {"Sc": -0.004, "Ni": 0.038, "Rh": 0.066}}}, "ground_state": {"method": "r²SCAN", "program": "dft", "energy_above_hull_meV_per_atom": 50, "magnetic_order": "ferromagnetic"}, "notes_on_the_results": {"notes": ["Spin–orbit coupling is added to the collinear state by second variation. In r²SCAN the spin moments within atomic spheres are Sc −0.13, Ni 0.61, Rh 0.57 μB.", "The crystal and its order are cubic, so to second order in the coupling no direction is favoured. The fourth-order constant that is left isn't calculated. In a metal it is usually some hundredths of a MJ/m³, but can be much more where an atom has a large orbital moment.", "The remaining notes are on the crystal's structure and ground state.", "The ground state leaves out spin–orbit coupling, which is strong on Rh, and can change or remove the moments, and with them the order and any gap."]}, "run_times": {"this_property": ["r²SCAN single point with force-theorem magnetic anisotropy (6 atoms, 8×8×8 k-mesh, spin-polarised): 44 s on 4 vCPUs (AMD EPYC)."]}}